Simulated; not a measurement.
{"formula": "C10H12MnN2O8S2", "space_group": "P2_1/c", "property": "Bader charges", "method": {"name": "r²SCAN+rVV10, with Bader's analysis of the density", "program": "our DFT code", "known_error": "In our tests on over 100 crystals, our DFT code's and VASP's mean charges of an element differed by 0.01 e in the median, and by about 0.3 e at most, in perchlorates, where our DFT code's match a calculation with all the electrons."}, "notes": ["Sites are numbered by element in the order of the structure's list, and are given only where an element's atoms differ by 0.05 e or more.", "A Bader charge is not an oxidation state: in a salt it's usually smaller, and in an alloy it also counts how the atoms share the space.", "Our own script averages the atoms' charges, and gives any maximum of the density on a bond between two like atoms of a non-metal or metalloid to those atoms.", "The remaining notes are on the crystal's structure and ground state.", "Without a U, the gap in r²SCAN+rVV10 of a compound with moments on an open d shell can be several times too narrow.", "r²SCAN+rVV10 can choose the wrong magnetic order, or give one to a crystal that really has none."], "caution": "The crystal's structure or ground state is in some doubt; see the notes after the results.", "values": {"mean_charges_e": {"N": -1.35, "H": 0.29, "Mn": 1.59, "C": 0.18, "O": -1.38, "S": 3.42}, "charges_of_unlike_sites_e": {"H1": 0.13, "H2": 0.64, "H3": 0.64, "H4": 0.14, "H5": 0.1, "H6": 0.1, "C1": 0.52, "C2": 0.0, "C3": 0.58, "C4": -0.01, "C5": -0.18, "O1": -1.27, "O2": -1.41, "O3": -1.43, "O4": -1.4}, "mean_basin_volumes_Å3": {"N": 14.4, "H": 4.4, "Mn": 10.2, "C": 10.2, "O": 17.0, "S": 5.1}}, "structure": {"cell": {"a": 7.616, "b": 12.979, "c": 6.978, "beta": 94.98}, "sites": [["N", "4e", 0.2023, 0.1174, 0.1149], ["H", "4e", 0.0265, 0.2371, 0.0609], ["H", "4e", 0.1158, 0.6627, 0.7231], ["H", "4e", 0.1438, 0.5696, 0.8628], ["H", "4e", 0.2467, 0.1245, 0.6334], ["H", "4e", 0.397, 0.0088, 0.179], ["H", "4e", 0.4403, 0.675, 0.7656], ["Mn", "2a", 0, 0, 0], ["C", "4e", 0.1624, 0.2181, 0.1047], ["C", "4e", 0.2858, 0.2046, 0.6454], ["C", "4e", 0.3685, 0.0906, 0.1703], ["C", "4e", 0.4583, 0.2323, 0.7012], ["C", "4e", 0.5008, 0.6635, 0.2848], ["O", "4e", 0.0698, 0.5944, 0.7501], ["O", "4e", 0.1888, 0.7157, 0.1442], ["O", "4e", 0.2173, 0.5786, 0.3849], ["O", "4e", 0.297, 0.5465, 0.0601], ["S", "4e", 0.2832, 0.6232, 0.2112]], "relaxed_in": "r²SCAN+rVV10", "starting_structure": "a measured one from the Crystallography Open Database"}, "ground_state": {"method": "r²SCAN+rVV10", "program": "our DFT code", "energy_above_hull_meV_per_atom": 204, "magnetic_order": "ferromagnetic", "kind_of_order_is_decided_in_this_method": false}, "notes_on_the_results": {"notes": ["The remaining notes are on the crystal's structure and ground state.", "Its volume ends 6% smaller than in the measured structure from which it began. The calculation leaves out thermal and zero-point expansion.", "The magnetic order is undecided, since the lowest states are too close to rank with confidence."]}, "run_times": {"this_property": ["Our DFT code, r²SCAN+rVV10 single point with Bader charges (70 atoms, 60 k-points, spin-polarised): 2.0 min on 16 vCPUs (AMD EPYC)."]}}